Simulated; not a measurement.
{"formula": "TiFeRuSi", "space_group": "F-43m", "property": "point defect", "of": {"defect": "Al on Si's site"}, "method": {"name": "HSE06 supercell at one k-point, with the atoms held where r²SCAN left them after a search in PBEsol, and corrected for its size", "program": "VASP 6.6.1, with our DFT code for the band gap and the permittivities, and pydefect 0.10.1 for the correction"}, "notes": ["Charges from +1 to −1 were calculated, in a supercell of 64 atoms whose images lie 10.1 Å apart. There, at one mean-value k-point, away from Γ, VASP relaxed seven defect structures with PBEsol, and then, with r²SCAN, the best at each charge that the defect held. A relaxation stops, often at its first step in the second functional, once it is predicted to gain under 4 meV more in the first or 8 meV in the second, and that gain is counted. One that runs out of steps may have up to 50 meV left. The size correction (after Kumagai and Oba) uses a static permittivity of 52.", "This method can miss carriers that trap themselves on low-spin Co in its oxides, so it may miss one on Fe and Ru here, and a shallow level may in truth be deep.", "Only the nearest neighbours are listed, so longer bonds may be left out.", "A shallow level's depth isn't the hybrid's own, since the model takes its mass and permittivity from the study in r²SCAN. HSE06 may make the gap of a non-magnetic compound of Fe far too wide, as it does pyrite's by over 1 eV, so levels may lie nearer one edge or both than is given.", "The remaining notes are on the crystal's structure and ground state.", "r²SCAN puts the magnetic metals Cr, Fe and Co too low in energy beside many of their compounds, so one that has been made can seem unstable, most of all where that element is among its competing phases.", "In an intermetallic compound, boride, carbide or silicide of a transition metal, the gap in r²SCAN can be too wide as well as too narrow."], "caution": "Some of these results are doubtful; see the notes after them.", "structure": {"cell": {"a": 5.821}, "sites": [["Ti", "4a", 0, 0, 0], ["Fe", "4c", 0.25, 0.25, 0.25], ["Ru", "4d", 0.75, 0.75, 0.75], ["Si", "4b", 0.5, 0.5, 0.5]], "relaxed_in": "r²SCAN", "starting_structure": "a calculated one from the Open Quantum Materials Database"}, "values": {"host_band_gap_eV": 1.37, "stable_charges": [0, -1], "transition_levels": [{"charges": "0/-1", "above_valence_band_eV": 0.0, "below_conduction_band_eV": 1.37, "kind": "shallow acceptor"}]}, "ground_state": {"method": "r²SCAN", "program": "our DFT code", "energy_above_hull_meV_per_atom": 39, "magnetic_order": "none"}, "notes_on_the_results": {"notes": ["VASP then ran HSE06 on two of the defect's structures and on the perfect cell, with the atoms held. Those are the states that were stable in r²SCAN or might become so, and the hybrid hasn't tested any other charge. The valence-band top is the perfect cell's highest level, moved by r²SCAN's step from its k-point to the true top, and the gap of 1.4 eV is HSE06's by our DFT code.", "As the Fermi level rises through the gap, the defect's charge goes from 0 to −1. (0/−1) is shallow: no deeper state of its hole was found, and a hydrogen-like model with a calculated band mass of 0.43 free-electron masses binds it by under 0.01 eV. No positive state was found to be stable in the gap.", "Counting from the valence-band top, the study from r²SCAN's energies, in the same gap, has (0/−1) shallow, under 0.01 eV from the valence-band top by a hydrogen-like model.", "At a charge of −1, it has 4 Ru at 2.55 Å, 4 Fe at 2.55 Å and 6 Ti at 2.91 Å, where Si had 4 Fe at 2.52 Å, 4 Ru at 2.52 Å and 6 Ti at 2.91 Å.", "In HSE06 some of the charge is in a band at a charge of 0, so that state is left out.", "These further numbers aren't settled. A state at a charge of 0 isn't counted, since some of the charge is in a band. If it is counted, then by HSE06's own states, at 0 and −1, (0/−1) lies 0.24 eV inside the valence band. The energy of so spread a hole depends on the cell. At its one k-point, the perfect crystal's highest filled level lies 0.47 eV below the valence-band top, and the hole gains up to 0.17 eV by exchange with itself."], "on_the_method": {"known_error": "Only two deep acceptors' levels were checked, which were 0.06 and 0.13 eV deeper than measured."}}, "run_times": {"this_property": ["Our DFT code, r²SCAN single point (4 atoms, 6×6×6 k-mesh): 5 s on 4 vCPUs (AMD EPYC).", "Our DFT code, HSE06 single point with band energies (4 atoms, 7×7×7 k-mesh, bands at 2 k-points): 20 s on 16 vCPUs (AMD EPYC).", "Our DFT code, r²SCAN single point with band energies (4 atoms, 7×7×7 k-mesh, bands at 4 k-points): 5 s on 4 vCPUs (AMD EPYC).", "Our DFT code, r²SCAN DFPT Γ-point phonons, permittivity and Born charges with their ground state (4 atoms, 9×9×9 k-mesh, further k-points of its own for the field's response): 31 s on 4 vCPUs (AMD EPYC).", "pydefect, finite-size charge corrections, 7 runs: 2 to 3 s each on 4 vCPUs (AMD EPYC), summing to 17 s.", "Its runs, timed or not, include those on the perfect crystal, and the semilocal search for the defect's structures."]}}